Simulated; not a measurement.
{"formula": "Zr3Ti3GeSi2", "space_group": "P-62m", "property": "relaxed structure and formation energy", "method": {"name": "r²SCAN", "program": "dft", "known_error": "On alloys and other crystals with few anions or none in our tests, it missed measured formation enthalpies by 0.05 eV per atom and volumes by 1.5% on average. Its competing phases and elements may have used any of our builds. Put on one zero, their energies agreed within 0.13 meV per atom in nine of ten, but about one magnetic run in fifty ended in another state."}, "notes": ["A learned potential took the relaxation's first steps, and DFT finished it. No distortion of lower symmetry was looked for, except any that an order of spins or orbitals brings, so the crystal may be unstable against one.", "The hull is built from a list of measured and predicted phases of these elements, in the same method. Most of those were relaxed by a learned potential and then loosely by DFT, which in a few left the potential's cell as it was.", "In our tests the cohesive energies of 22 transition metals missed by 0.4 eV per atom on average, and a compound carries its elements' errors in proportion.", "The states at the Fermi level are averaged over about 0.1 eV.", "Our list of phases has no other structure of this formula, so none was compared."], "structure": {"cell": {"a": 7.07, "c": 3.694}, "sites": [["Zr", "3f", 0.4081, 0, 0], ["Ti", "3g", 0.7467, 0, 0.5], ["Ge", "1a", 0, 0, 0], ["Si", "2d", "1/3", "2/3", 0.5]], "relaxed_in": "r²SCAN", "before_relaxation": {"source": "a calculated one from the Open Quantum Materials Database", "space_group": "P-62m", "cell": {"a": 7.069, "c": 3.707}, "sites": [["Zr", "3f", 0.4087, 0, 0], ["Ti", "3g", 0.7458, 0, 0.5], ["Ge", "1a", 0, 0, 0], ["Si", "2d", "1/3", "2/3", 0.5]]}}, "values": {"formation_energy_eV_per_atom": -0.82, "energy_above_hull_meV_per_atom": 26, "cohesive_energy_eV_per_atom": 5.75, "band_gap_eV": 0.0, "states_at_fermi_level_per_eV_per_atom": 0.57, "unenhanced_sommerfeld_coefficient_mJ_per_K2_per_mol_of_atoms": 1.35, "density_g_per_cm3": 5.67, "volume_Å3_per_atom": 17.77, "magnetic_order": "none", "dimensions_of_bonding": 3, "is_polar": false, "nearest_neighbours_Å": {"Ti–Ge": 2.57, "Ti–Si": 2.68, "Zr–Si": 2.83}, "neighbours": {"Zr": "4 Si at 2.83 Å, 1 Ge at 2.89 Å, 6 Ti (2 at 3.02 and 4 at 3.13 Å) and 6 Zr (2 at 3.69 and 4 at 3.71 Å)", "Ti": "2 Ge at 2.57 Å, 2 Si at 2.68 Å, 6 Zr (2 at 3.02 and 4 at 3.13 Å) and 2 Ti at 3.10 Å", "Ge": "6 Ti at 2.57 Å and 3 Zr at 2.89 Å", "Si": "3 Ti at 2.68 Å and 6 Zr at 2.83 Å"}, "shortest_distances_of_other_pairs_Å": {"Ge–Ge": 3.69, "Si–Si": 3.69}, "lowest_mixture_of_other_formulas": [{"formula": "ZrTiSi", "space_group": "P-62m", "share_of_atoms": 0.5, "formation_energy_eV_per_atom": -0.842, "structure_is_from": "OQMD"}, {"formula": "Zr3Ti3Ge2Si", "space_group": "P-62m", "share_of_atoms": 0.5, "formation_energy_eV_per_atom": -0.849, "structure_is_from": "OQMD"}], "energy_above_that_mixture_meV_per_atom": 26}, "notes_on_the_results": {"notes": ["The formation energy is relative to ω-Zr (lower in r²SCAN than its usual form), ω-Ti (lower in r²SCAN than its usual form), diamond Ge and diamond Si.", "No lower state came from starting with parallel or opposed spins."]}, "run_times": {"relaxation_and_ground_state": ["The learned potential PET-MAD, first guess at the structure, which DFT may not use (9 atoms): 12 s on 4 vCPUs (AMD EPYC).", "r²SCAN single point, 9 runs: from 8 s (9 atoms, 250 k-points, light settings) to 25 s (18 atoms, 5×5×5 k-mesh, spin-polarised, light settings) on 4 vCPUs (AMD EPYC), summing to 2.5 min.", "r²SCAN single point, 3 runs (18 atoms, 180 k-points, spin-polarised, light settings): 19 to 37 s each on 16 vCPUs, summing to 81 s.", "r²SCAN relaxation (9 atoms, 270 k-points, 6 steps): 25 s on 4 vCPUs (AMD EPYC).", "r²SCAN single point with band energies (9 atoms, 396 k-points, bands at 148 k-points): 12 s on 16 vCPUs (AMD EPYC).", "Together these used 37 vCPU-minutes."]}}